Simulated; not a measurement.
{"formula": "MgNiFe4O8", "space_group": "R3m", "property": "a calculation that gave no result", "of": {"calculation": "magnetocrystalline anisotropy", "settings": {"functional": "r2SCAN", "self-consistent": false}}, "method": {"name": "magnetocrystalline anisotropy, for the crystal as relaxed in r²SCAN+U (U = 2.4 eV on Ni and 2.5 eV on Fe)", "program": "dft"}, "notes": ["The remaining notes are on the crystal's structure and ground state.", "In our tests on oxides, the gap in r²SCAN with a U missed measured ones by 0.5 eV on average, and was about as often too wide as too narrow.", "r²SCAN+U can choose the wrong magnetic order, or give one to a crystal that really has none."], "caution": "The crystal's structure or ground state is in some doubt; see the notes after the results.", "structure": {"cell": {"a": 5.962, "c": 14.508}, "sites": [["Mg", "3a", 0, 0, 0], ["Ni", "3a", 0, 0, 0.376], ["Fe", "3a", 0, 0, 0.7546], ["Fe", "9b", 0.1641, 0.8359, 0.2114], ["O", "3a", 0, 0, 0.1354], ["O", "3a", 0, 0, 0.6218], ["O", "9b", 0.1596, 0.8404, 0.4646], ["O", "9b", 0.178, 0.822, 0.9545]], "relaxed_in": "r²SCAN+U (U = 2.4 eV on Ni and 2.5 eV on Fe)", "starting_structure": "a calculated one from the Materials Project"}, "ground_state": {"method": "r²SCAN+U", "program": "dft", "energy_above_hull_meV_per_atom": 32, "magnetic_order": "ferrimagnetic"}, "notes_on_the_results": {"notes": ["The anisotropy is not settled, since the spins' response to spin–orbit coupling comes out unstable. An unstable response may be the method's fault, or the calculated collinear order may be no minimum.", "The remaining notes are on the crystal's structure and ground state.", "Another structure of this formula, one from the Materials Project in space group C2/m, lies 32 meV per atom below the crystal."]}, "run_times": {"this_calculation": ["r²SCAN single point with force-theorem magnetic anisotropy, stopped by an error, 3 runs (14 atoms, 4×4×4 k-mesh, spin-polarised): 21 to 36 s each on 16 vCPUs (AMD EPYC), summing to 82 s."]}}